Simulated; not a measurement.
{"fragment": "Ni(EtCp)2", "formula": "NiC14H18", "covered_by": "Ni*, 36 in the cell, or 22.9 a nm²", "abbreviations": {"EtCp": "ethylcyclopentadienyl, C7H9"}, "face": "δ-Ni₂Si(100)", "about": "Part of a network of reactions for the thermal atomic layer deposition of Ni2Si on itself. The slab was cut from the crystal at rev-vdW-DF2's lattice (a = 5.016, b = 3.715, c = 7.040 Å), and is 6.9 Å thick, with its lowest 44% of atoms held and Ni outermost. In rev-vdW-DF2 it had the lowest surface energy, by only 1 to 3%, of 57 endings of 9 low-index faces that aren't polar, each in its smallest cell, at chemical potentials midway between those of the film's equilibria with its two neighbouring solids. In rev-vdW-DF2's tests of this slab with Cl, CO and an adatom, a finer k-mesh than the energies' moved an energy of adsorption by up to 0.007 eV (0.5%), a wider cell (where the site was the same) by 0.009 eV (0.7%), and more held layers by 0.07 eV (5.0%), where the percentages are of those energies' mean size. The film is taken to be this form of the crystal, though it may grow in another, or be amorphous.", "method": "Plane-wave PAW DFT in our DFT code. rev-vdW-DF2 made the structures and vibrations, from starts that learned potentials proposed, and r²SCAN+rVV10, optB88-vdW and RPBE are single points on those structures. optB88-vdW is close kin to rev-vdW-DF2, so their agreement shows little. RPBE has no dispersion, so it binds large fragments too weakly, to the slab and to each other. A star marks what is adsorbed. Energies are electronic, with no zero-point energy unless they say so. PET-MAD ran with D3 dispersion. The slab is Ni72Si36, with its lowest 48 atoms held, in a cell of 1.57 nm² by 27.5 Å, with a dipole correction. Its k-mesh is 2×2 shifted for structures and 2×2 shifted for energies, which are extrapolated from a Gaussian smearing of 0.2 eV. Each energy had a search for lower electronic states. rev-vdW-DF2's also tested for a magnet, and the other methods have spin only where it found one. In a bond or a structure the slab's atoms are marked (s) and the layer's (l), and z is from the slab's highest atom under the layer alone. Atoms count as bonded within 1.22 times the sum of their covalent radii plus 0.1 Å, and hollows of different stacking aren't told apart. Wavenumbers are with the slab held still, so by the reduced mass the stretch of a bond to one of its atoms is too low, by up to about half where that atom is much the lighter. The layer is held still too, so the stretch of a heavy atom's bond to one of its light atoms can be several times too low. The layer serves as the surface. Its atoms stay near their places in the lowest arrangement found in which all touch the slab, and none of the slab's moves by over about 1.8 Å. Each energy is taken against that layer alone. Whatever the equation names is added to the whole layer. Whether such a layer would form, or last at a process's temperature, isn't tested here.", "the_layer_alone_in_rev-vdW-DF2": {"copies_by_their_bonds": {"Ni to 1 Ni": 12, "Ni to 3 Ni and 2 Si": 6, "Ni to 1 Ni and 1 Si": 6, "Ni to 4 Ni and 1 Si": 6, "Ni to 3 Ni": 6}, "contacts_of_bonding_length_between_copies": {"Ni–Ni": 108}}, "known_errors": ["Against 9 binding energies of H, O and small molecules on Ru, Rh and Ir, derived from measurements, the mean absolute error was 0.33 eV (29% of the mean size) in rev-vdW-DF2, 0.49 (43%) in r²SCAN+rVV10, 0.33 (29%) in optB88-vdW and 0.29 (25%) in RPBE. In rev-vdW-DF2, all of them were too strong. RPBE's error is mostly that of NH₃ and two alkanes, which it binds too weakly or not at all. In rev-vdW-DF2, 7 differences between them of over 0.2 eV (0.61 on average) were 25% off, and 100% had the right sign. So rev-vdW-DF2 missed our pass mark (0.2 eV and 25%, with differences under 50% off and 85% right in sign). Trends between faces are barely tested. No measured case had a halogen, a precursor or a large ligand, or was on Mo or a compound.", "In all 26 whole reactions that were checked against tabulated enthalpies (of metal halides, carbonyls and RuO₄), all four methods put the way from the gaseous precursor to the film too far uphill, by a mean 1.6 to 1.9 eV a molecule (47% to 57% of the mean size). Their spread doesn't show this error, and how it's shared among the steps is unknown.", "That check is of clean faces. Among spectators only two values were checked, water's binding among O on Ru and CO's barrier to burning among O on Rh (with 0.44 of a layer, against the measured 0.5), and the mean absolute error was 0.18 eV (20% of the mean size) in rev-vdW-DF2, 0.33 (37%) in r²SCAN+rVV10, 0.18 (21%) in optB88-vdW and 0.27 (30%) in RPBE. These are too few for a pass.", "A lower arrangement may exist. A fragment that is no step's reactant has seldom had such a start.", "Of 161 random states and tops on covered faces, a search twice as long from another seed found one lower by over 0.1 eV for 29 (18%), by 1.12 eV at most, and only a higher one for 25. It found one for 1 of the 2 that had none.", "In 14 random cases with no spin in the narrower cells, VASP's r²SCAN+rVV10 gave the saddles' heights over their two ends within 0.008 eV of this program's on average (1.0% of their mean size), and 0.04 eV at worst."], "search": "The learned potential PET-MAD relaxed 112 starts, and then 96 changes to the lowest. The starts brought the free molecule down onto the layer, so a lower form may lie behind a barrier. Another learned potential relaxed the lowest again, with more starts. DFT relaxed 4 of the proposed structures.", "reaction": "Ni(EtCp)2(g) → Ni(EtCp)2*", "its_energy_eV": {"covered": {"rev-vdW-DF2": -2.48, "r²SCAN+rVV10": -2.29, "optB88-vdW": -2.51, "RPBE": -0.43, "range": "2.08 eV, 108% of their mean size (0.22 eV without RPBE)", "signs": "agree"}, "clean": {"rev-vdW-DF2": -2.1, "r²SCAN+rVV10": -2.01, "optB88-vdW": -2.1, "RPBE": -0.35}}, "rise_from_the_clean_face_eV": {"rev-vdW-DF2": -0.38, "r²SCAN+rVV10": -0.28, "optB88-vdW": -0.41, "RPBE": -0.09, "range": "0.32 eV, 110% of their mean size (0.13 eV without RPBE)", "signs": "agree"}, "in_rev-vdW-DF2": {"bonded": "C to 1 Ni (×4)", "bonded_on_the_clean_face": "C to 1 Ni (×3)", "bonds_to_the_slab_Å": {"C10–Ni(l)": [2.14], "C12–Ni(l)": [2.03], "C14–Ni(l)": [2.02], "C16–Ni(l)": [2.14]}, "own_bonds_Å": {"C2–C6": 1.52, "Ni1–C9": 2.02, "C6–C9": 1.49, "Ni1–C10": 2.16, "C9–C10": 1.45, "Ni1–C12": 2.25, "C10–C12": 1.46, "Ni1–C14": 2.23, "C12–C14": 1.48, "Ni1–C16": 2.13, "C9–C16": 1.46, "C14–C16": 1.46, "C18–C22": 1.53, "Ni1–C25": 2.15, "C22–C25": 1.5, "Ni1–C26": 2.12, "C25–C26": 1.44, "Ni1–C28": 2.13, "C26–C28": 1.43, "Ni1–C30": 2.1, "C28–C30": 1.43, "Ni1–C32": 2.12, "C25–C32": 1.43, "C30–C32": 1.44}, "bader_charge_e": 0.11, "bader_charges_e": {"Ni1": 0.65, "C2": 0.03, "C6": 0.05, "C9": -0.08, "C10": -0.16, "C12": -0.15, "C14": -0.15, "C16": -0.16, "C18": 0.03, "C22": 0.07, "C25": -0.08, "C26": -0.12, "C28": -0.1, "C30": -0.11, "C32": -0.11}, "work_function_eV": {"the_layer_alone": 4.95, "with_it": 3.83}, "moment_of_the_cell_μB": {"the_layer_alone": 16.28, "with_it": 14.08}, "wavenumbers_cm-1": "35 40 44 54 71 82 91 97 100 135 138 153 185 220 224 237 244 260 279 296 313 345 401 409 418 426 494 565 570 605 622 743 747 760 763 774 778 784 792 816 831 837 863 872 886 939 958 969 971 1006 1008 1031 1032 1037 1040 1042 1056 1150 1184 1189 1207 1215 1246 1250 1270 1290 1295 1326 1327 1342 1348 1361 1365 1387 1406 1423 1438 1439 1442 1451 1459 2494 2906 2921 2941 2944 2960 2987 3003 3010 3018 3082 3090 3116 3119 3125 3132 3143 3152", "structure_Å": "Ni1 0.00 0.00 5.95; C2 3.51 -1.07 5.33; H3 3.31 -0.48 6.24; H4 4.36 -1.74 5.53; H5 3.82 -0.37 4.53; C6 2.28 -1.86 4.91; H7 2.55 -2.41 3.95; H8 2.03 -2.65 5.64; C9 1.07 -1.06 4.60; C10 -0.28 -1.58 4.51; H11 -0.58 -2.55 4.90; C12 -1.17 -0.51 4.10; H13 -2.25 -0.47 4.28; C14 -0.34 0.69 3.86; H15 -0.74 1.71 3.87; C16 1.05 0.32 4.12; H17 1.89 1.01 4.21; C18 0.55 3.79 5.83; H19 0.83 3.20 4.95; H20 0.27 4.79 5.48; H21 1.44 3.89 6.47; C22 -0.62 3.15 6.59; H23 -0.89 3.79 7.44; H24 -1.51 3.12 5.94; C25 -0.36 1.77 7.12; C26 -1.37 0.77 7.38; H27 -2.43 0.90 7.20; C28 -0.74 -0.40 7.91; H29 -1.23 -1.32 8.20; C30 0.67 -0.15 7.94; H31 1.43 -0.84 8.28; C32 0.90 1.19 7.47; H33 1.87 1.67 7.37; Ni(l) -0.80 -1.60 2.43; Ni(l) 0.51 0.42 2.05"}, "doubts": ["Some of these results are doubtful; see the notes after them."], "notes_on_the_results": {"doubts": ["Ni(EtCp)2* has a moment in r²SCAN+rVV10 that differs from rev-vdW-DF2's by over 2 μB, so that energy may include the slab's own magnetism.", "The layer alone has a moment in r²SCAN+rVV10 that differs from rev-vdW-DF2's by over 2 μB, so that energy may include the slab's own magnetism."]}, "run_times": ["a search for a fragment's layers with the learned potential PET-MAD (145 atoms): 5,665 s on 16 vCPUs (AMD EPYC).", "anneals by molecular dynamics, and relaxations with a learned potential, and not DFT (144 atoms): 119 s on one shared H100.", "relaxations with a learned potential, and not DFT, 2 runs (144 to 177 atoms): 1 to 40 s each on one shared H100.", "rev-vdW-DF2 relaxation of a slab in our DFT code, 6 runs (144 to 177 atoms): 519 to 2,733 s each on 16 vCPUs (AMD EPYC).", "rev-vdW-DF2 single point on a slab in our DFT code, with a search for lower electronic states, 4 runs (144 to 177 atoms): 500 to 833 s each on 16 vCPUs (AMD EPYC).", "a search for a fragment's poses with the learned potential PET-MAD (177 atoms): 2,915 s on 16 vCPUs (AMD EPYC).", "r²SCAN+rVV10 single point on a slab in our DFT code, with a search for lower electronic states, 2 runs (144 to 177 atoms): 2,977 to 5,299 s each on 16 vCPUs (AMD EPYC, Intel Xeon).", "optB88-vdW single point on a slab in our DFT code, with a search for lower electronic states, 2 runs (144 to 177 atoms): 581 to 916 s each on 16 vCPUs (AMD EPYC).", "RPBE single point on a slab in our DFT code, with a search for lower electronic states, 2 runs (144 to 177 atoms): 589 to 831 s each on 16 vCPUs (AMD EPYC).", "rev-vdW-DF2 force constants of an adsorbate by finite differences in our DFT code, 6 runs (177 atoms): 3,125 to 4,931 s each on 16 vCPUs (AMD EPYC)."]}